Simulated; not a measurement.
{"formula": "C11H21AuCl4N2", "space_group": "Cmc2_1", "property": "band gap", "method": {"name": "HSE06, without phonons or spin–orbit coupling, but for the values that name the coupling", "program": "dft", "known_error": ""}, "notes": ["The change that spin–orbit coupling makes to the gap is from HSE06 made self-consistent with it."], "values": {"band_gap_eV": 2.41, "gap_type": "direct", "valence_top_at": "Γ", "conduction_bottom_at": "Γ", "least_direct_gap_eV": 2.41, "band_gap_with_spin_orbit_eV": 2.47, "least_direct_gap_with_spin_orbit_eV": 2.47}, "structure": {"cell": {"a": 9.762, "b": 14.591, "c": 11.505}, "sites": [["N", "4a", 0, 0.1459, -0.0005], ["N", "4a", 0, 0.2781, 0.0858], ["H", "4a", 0, 0.0653, 0.7236], ["H", "4a", 0, 0.0619, 0.1526], ["H", "4a", 0, 0.229, 0.2624], ["H", "4a", 0, 0.2705, 0.8995], ["H", "4a", 0, 0.5035, 0.0127], ["H", "8b", 0.0913, 0.1603, 0.778], ["H", "8b", 0.0909, 0.4147, 0.9421], ["H", "8b", 0.1298, 0.3643, 0.2614], ["H", "8b", 0.13, 0.0192, 0.5102], ["H", "8b", 0.1341, 0.038, 0.3593], ["H", "8b", 0.1328, 0.4742, 0.1957], ["H", "8b", 0.2206, 0.0582, 0.9194], ["H", "8b", 0.22, 0.3807, 0.1294], ["Au", "4a", 0, 0.2942, 0.5811], ["C", "4a", 0, 0.0726, 0.9092], ["C", "4a", 0, 0.1182, 0.7905], ["C", "4a", 0, 0.1299, 0.1171], ["C", "4a", 0, 0.2125, 0.1712], ["C", "4a", 0, 0.2365, 0.9824], ["C", "4a", 0, 0.3789, 0.1089], ["C", "4a", 0, 0.4302, 0.9938], ["C", "8b", 0.1291, 0.4007, 0.1785], ["C", "8b", 0.1294, 0.0152, 0.9259], ["Cl", "8b", 0.1664, 0.3398, 0.7099], ["Cl", "8b", 0.1665, 0.2467, 0.453]], "relaxed_in": "r²SCAN+rVV10", "starting_structure": "a measured one from the Crystallography Open Database"}, "ground_state": {"method": "r²SCAN+rVV10", "program": "dft", "energy_above_hull_meV_per_atom": 132, "band_gap_eV": 1.57, "band_gap_with_spin_orbit_eV": 1.61, "magnetic_order": "none"}, "run_times": {"this_property": ["HSE06 single point with band energies (78 atoms, 16 k-points, bands at 4 k-points): 62 s on 32 vCPUs (Intel Xeon).", "HSE06 single point (78 atoms, 8 k-points): 36 s on 32 vCPUs (Intel Xeon).", "HSE06+SOC single point (78 atoms, 8 k-points): 5.3 min on 32 vCPUs (Intel Xeon).", "Together these used 3.7 vCPU-hours."]}}